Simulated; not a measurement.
{"what": "Modifying a surface, as before an etch: added N, on bare Mo(110)", "coverage": "4 N atoms in the cell, which is 4.8 per nm², or 1/3 for each (1×1) cell of the unreconstructed face", "series": "The coverage changes, through 1, 3, 4, 6, 9 and 12 in the cell.", "method": "Plane-wave PAW DFT in our DFT code, with a smooth cutoff centred on 570 eV, a shifted 4×4 mesh, a dipole correction, and Gaussian smearing of 0.2 eV, extrapolated to zero. Slabs and gases were relaxed in r²SCAN+rVV10. RPBE and rev-vdW-DF2 are single points on the r²SCAN+rVV10 structures and lattice, and of those only rev-vdW-DF2 has dispersion. The cell keeps the untreated lattice, so a modified layer can be strained. Energies have no zero-point, thermal or spin–orbit terms, and none is a barrier. Each slab's energy had a search for lower electronic states, spin-polarised ones included. Each gas is the lowest of a few shapes, in each functional's own lowest spin, which needn't be the measured ground state.", "starting_surface": "Mo₆₀, over 83.9 Å². The slab was cut from the bulk crystal, with 5 atomic layers. The lowest 2 are held at the bulk's places.", "search": "Basin hopping with short anneals, on the learned potentials PET-MAD-XS and PET-MAD-S (1.6), which have no spin, tried 6,957 structures, with the added atoms on the surface, in its bonds and beneath it. The lowest structures at a lower coverage (repeated at other sites) were also tried here, first on a learned potential. The surface's own atoms could move, but none was added or lost. A structure didn't count if a molecule had come off, if two like added atoms had bonded, if one lay among the held atoms, or if it stood over 6 Å above the starting top. DFT calculated 17 of them and relaxed 13, with PET-MAD-S choosing the optimiser's steps. DFT ranked them without spin, apart from the few that had a search for lower states. The lowest in this cell needn't be the real surface's form, nor one that it can reach.", "known_errors": "This kind's check against measurements passed for structures, and missed for energies and levels. In r²SCAN+rVV10, 25 bond lengths of adatoms on metals, Si and Ge were off by a mean 1.3% (0.03 Å), and the commonest site was right in all 30 layers, though for I on Ni(100) the lowest structure was a rebuilt one, and not the measured overlayer. It overbound H, O, Cl and I on metals by a mean 12% of the bond to the free atom (0.41 eV in 14 cases, against a mark of 8%), and by 28% in the four with a halogen. On those 14, rev-vdW-DF2 erred by 12% and RPBE by 5%. They take the lowest calculated coverage, which can be below the measured one. In r²SCAN+rVV10, eight changes of a work function, ionisation energy or electron affinity were off by a mean 38% (0.51 eV, against a mark of 25%), and 11 of 12 measured signs were right. The largest error was 87% (2.6 eV), for O on diamond, where the search found a rebuilt layer that the real surface needn't have. Against nine measured enthalpies of reactions among main-group gases, the bare electronic energies were off by a mean 2% (0.16 eV) in r²SCAN+rVV10, 8% in RPBE, 5% in rev-vdW-DF2 and 2% in HSE06. Against four of tungsten's fluorides, which also lack spin–orbit coupling, r²SCAN+rVV10 overbound by a mean 7% (0.9 eV). Removal energies haven't been checked against measurements, and aren't etch rates. They can jump by several eV between coverages, with how well the hole heals. Of about 1,600 whose remaining atoms another calculation also reached, a fifth were over 10% lower with the rest in its lowest known form. RPBE's removal energies can be far below the others'. In one test each on Si, TiN and HfO₂, relaxing the slabs in RPBE at its own volume raised them by 1, 5 and 19% (up to 0.65 eV), which closed under a fifth of that difference. A second search, twice as hard and from another seed, ended over 0.05 eV a cell above or below the first in 3 of 78 plain overlayers, and in 33 of 76 rebuilt layers. Those 33 differed by a median 3% of the mean reaction energy (0.04 eV), and four by over 10%. On the same structures and one k-point, VASP differed from our DFT code by a mean 0.7% in both 173 reaction energies (0.01 eV) and 100 removal energies (0.03 eV). We relaxed two coverages of F on this face again in r²SCAN+rVV10, on a slab with two more free layers. That moved their mean energies from F₂ by under 1%, and their changes of the work function by at most 0.07 eV (3%).", "lowest_structure_in_r²SCAN+rVV10": "The added atoms lie on the surface, and break none of its back bonds.", "reaction_energies_eV (negative is downhill)": [{"reaction": "1/2 N₂(g) → N(surface)", "mean_from_the_starting_surface": {"r²SCAN+rVV10": -2.02, "RPBE": -1.42, "rev-vdW-DF2": -1.87}, "methods_on_its_sign": "they agree", "mean_from_3_to_4_in_the_cell": {"r²SCAN+rVV10": -1.92, "RPBE": -1.25, "rev-vdW-DF2": -1.85}}, {"reaction": "N(g) → N(surface)", "mean_from_the_starting_surface": {"r²SCAN+rVV10": -6.82, "RPBE": -6.48, "rev-vdW-DF2": -7.03}, "methods_on_its_sign": "they agree"}, {"reaction": "NH₃(g) → N(surface) + 3/2 H₂(g)", "mean_from_the_starting_surface": {"r²SCAN+rVV10": -1.03, "RPBE": -0.62, "rev-vdW-DF2": -1.03}, "methods_on_its_sign": "they agree"}], "taking_off_an_atom": {"about": "The energy to take one atom of the surface into the gas, alone or with ligands from within 5 Å. PET-MAD-S ranked up to 12 unlike atoms that have enough within that reach, mostly with only their own and the nearest others, and DFT relaxed what the easiest of those left behind. That had no further search, so each value is an upper bound on its reaction's energy in this cell. A lone atom was taken from a modified site. Bonds and moves are net changes, since a like atom can drop into the hole. Only these products were tried.", "from_this_surface": [{"leaves_as": "Mo(g)", "its_unpaired_electrons_in_r²SCAN+rVV10": 6, "energy_eV": {"r²SCAN+rVV10": 6.58, "RPBE": 5.99, "rev-vdW-DF2": 7.32}, "methods_on_the_sign": "they agree", "bonds_cut": {"Mo–Mo": 6, "Mo–N": 1}, "atoms_tried": 5, "largest_move_of_the_rest_Å": 0.46}], "from_the_starting_surface": [{"leaves_as": "Mo(g)", "its_unpaired_electrons_in_r²SCAN+rVV10": 6, "energy_eV": {"r²SCAN+rVV10": 7.62, "RPBE": 7.07, "rev-vdW-DF2": 8.24}, "methods_on_the_sign": "they agree", "bonds_cut": {"Mo–Mo": 6}, "atoms_tried": 1, "largest_move_of_the_rest_Å": 0.08}]}, "the_modified_layer": {"about": "All in r²SCAN+rVV10, as means over each group. For the surface's own atoms, two numbers are the values before and after the modification. Bonds are judged by distance. A back bond joins two of the starting surface's atoms, other than H and terminal groups, and counts as broken once it's 25% longer or another atom has gone into it. ICOHP (more negative for a stronger covalent bond, and not a bond energy) and the bond order ICOBI come from our DFT code's own, still provisional projection, and compare only between bonds of the same elements. Bader's charges are left out where their basins are in doubt. Löwdin's depend on the projection, and show only trends.", "added_atoms": [{"atoms": "2 N, bonded to 3 Mo", "height_over_those_Å": 1.01, "Bader_charge_e": -1.28, "Löwdin_charge_e": -0.66, "N–Mo": {"length_Å": 1.958, "ICOHP_eV": -5.63, "ICOBI": 0.84}}, {"atoms": "2 N, bonded to 4 Mo", "height_over_those_Å": 0.89, "Bader_charge_e": -1.36, "Löwdin_charge_e": -0.74, "N–Mo": {"length_Å": 2.081, "range_Å": [1.98, 2.27], "ICOHP_eV": -4.14, "ICOBI": 0.6}}], "lowest_and_highest_added_atom_over_the_starting_top_Å": [1.0, 1.16], "mean_distance_to_the_nearest_like_added_atom_Å": {"N": 3.42}, "the_surface's_atoms": [{"atoms": "6 Mo, bonded to 1 N of the added atoms", "rise_Å": 0.02, "Bader_charge_e": [-0.07, 0.3], "change_of_Löwdin_charge_e": 0.21, "back_bonds_an_atom": {"before": 6.0, "kept": 6.0}, "kept_back_bonds": {"to": "Mo", "length_Å": [2.695, 2.716], "ICOHP_eV": [-2.27, -2.02], "ICOBI": [0.627, 0.527]}}, {"atoms": "4 Mo, bonded to 2 N of the added atoms", "rise_Å": 0.21, "Bader_charge_e": [-0.07, 0.73], "change_of_Löwdin_charge_e": 0.43, "back_bonds_an_atom": {"before": 6.0, "kept": 6.0}, "kept_back_bonds": {"to": "Mo", "length_Å": [2.695, 2.781], "ICOHP_eV": [-2.27, -1.63], "ICOBI": [0.627, 0.413]}}], "broken_back_bonds_in_the_cell": 0}, "levels_eV": {"work_function_before_and_after": {"r²SCAN+rVV10": [4.66, 4.92], "RPBE": [4.38, 4.66], "rev-vdW-DF2": [4.78, 5.07]}, "its_change": {"r²SCAN+rVV10": 0.26, "RPBE": 0.27, "rev-vdW-DF2": 0.29}}, "other_structures": {"others_that_r²SCAN+rVV10_relaxed_to_within_0.01_to_0.2_eV_a_cell": 1, "some_with_other_sites_or_bonds (which needn't be the next lowest)": [{"r²SCAN+rVV10_energy_above_this_one_eV_a_cell": 0.0, "added_atoms": "3 N bonded to 3 Mo; 1 N bonded to 4 Mo. Broken bonds of the surface's own: 0."}, {"r²SCAN+rVV10_energy_above_this_one_eV_a_cell": 0.92, "added_atoms": "2 N bonded to 4 Mo; 1 N bonded to 3 Mo; 1 N bonded to 5 Mo. Broken bonds of the surface's own: 1. New ones: 1."}]}, "structure": {"about": "Relaxed in r²SCAN+rVV10, in Cartesian Å, and without its 36 deepest atoms.", "cell": [[10.428, 0.0, 0.0], [-3.792, 8.044, 0.0], [0.0, 0.0, 28.0]], "added": ["N -0.13 0.75 11.97", "N 5.19 3.26 11.97", "N 8.53 3.99 11.81", "N 3.82 6.68 11.81"], "others": ["Mo -1.01 2.26 11.03", "Mo 4.58 4.90 11.03", "Mo 5.43 7.51 11.00", "Mo 6.87 3.28 11.00", "Mo 1.46 0.69 10.83", "Mo 4.23 2.00 10.83", "Mo 6.75 0.49 10.82", "Mo 7.65 5.83 10.82", "Mo 2.23 6.02 10.80", "Mo -0.37 4.79 10.80", "Mo -0.01 7.40 10.80", "Mo 1.89 3.36 10.75", "Mo 8.07 1.35 8.76", "Mo 6.15 5.36 8.76", "Mo 3.31 4.02 8.70", "Mo 0.48 2.69 8.70", "Mo -1.42 6.70 8.68", "Mo 0.02 0.00 8.68", "Mo 5.67 2.67 8.68", "Mo 5.21 0.00 8.68", "Mo 3.80 6.69 8.64", "Mo 8.54 4.00 8.64", "Mo 2.85 1.32 8.60", "Mo 0.94 5.37 8.59"]}, "run_times": ["r²SCAN+rVV10 relaxation of the starting surface in our DFT code, with other functionals' single points (60 atoms): 2,404 s on 16 vCPUs (AMD EPYC).", "r²SCAN+rVV10 relaxations of a gas in our DFT code, with other functionals' single points, 5 runs (1 to 4 atoms): 29 to 924 s each on 8 vCPUs (AMD EPYC, Intel Xeon).", "relaxations with the treatment undone, on the learned potential PET-MAD-S (1.6): 13 s on 32 vCPUs (AMD EPYC 9755).", "r²SCAN+rVV10 relaxations of the surfaces that products leave behind, in our DFT code, with other functionals' single points, 2 runs (59 to 63 atoms): 1,085 to 1,392 s each on 32 vCPUs (AMD EPYC).", "basin hopping on the learned potentials PET-MAD-XS and PET-MAD-S (1.6), 2 runs (64 atoms): 495 to 657 s each on 16 vCPUs (AMD EPYC).", "r²SCAN+rVV10 relaxations of a coverage's candidates in our DFT code, with other functionals' single points, 2 runs (64 atoms): 2,199 to 5,434 s each on 32 vCPUs (Intel Xeon, Intel Xeon 6975P-C).", "relaxations with a learned potential, and not DFT (64 atoms): 1 s on one shared H100."]}